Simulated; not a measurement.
{"formula": "PrYNBr3", "space_group": "C2/m", "property": "band gap", "method": {"name": "HSE06, without phonons or spin–orbit coupling", "program": "our DFT code", "known_error": "In our tests on six semiconductors with 4f electrons in the core, HSE06's gap was narrower than the measured one, mostly an edge of absorption, by 0.35 eV on average and by up to 0.6."}, "notes": ["Real 4f levels can lie within the gap, and absorb light below it.", "Coordinates of k are in the reciprocal axes of the conventional cell.", "The remaining notes are on the crystal's structure and ground state.", "Pr is calculated as trivalent, with its 4f electrons held in the core, so their moment and levels are left out. Its PAW file is pslibrary's, regenerated with an added f projector that was set by agreement with VASP."], "values": {"band_gap_eV": 2.79, "gap_type": "indirect", "valence_top_at": "zone-boundary point k = (0.5, 0.5, 0)", "conduction_bottom_at": "zone-boundary point k = (1, 0, 0)", "least_direct_gap_eV": 3.41, "least_direct_gap_at": "zone-boundary point k = (1, 0, −0.5)"}, "structure": {"cell": {"a": 16.893, "b": 3.978, "c": 11.195, "beta": 120.16}, "sites": [["Pr", "4i", 0.1348, 0, 0.2877], ["Y", "4i", 0.4187, 0, 0.0432], ["N", "4i", 0.4293, 0, 0.8517], ["Br", "4i", 0.0554, 0, 0.75], ["Br", "4i", 0.2232, 0, 0.1114], ["Br", "4i", 0.342, 0, 0.4834]], "relaxed_in": "r²SCAN+rVV10", "starting_structure": "a calculated one from the Open Quantum Materials Database"}, "ground_state": {"method": "r²SCAN+rVV10", "program": "our DFT code", "energy_above_hull_meV_per_atom": 31, "band_gap_eV": 2.09, "magnetic_order_without_4f_moments": "none"}, "run_times": {"this_property": ["Our DFT code, HSE06 single point with band energies (12 atoms, 36 k-points, bands at 3 k-points): 3.1 min on 16 vCPUs (Intel Xeon)."]}}